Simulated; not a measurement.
{"formula": "MgO", "space_group": "Fm-3m", "property": "point defect", "of": {"defect": "Ga on Mg's site"}, "method": {"name": "DD-RSH-CAM supercell at one k-point, with the atoms relaxed from where r²SCAN left them after a search in PBEsol, and corrected for its size, with r²SCAN's changes of energy in a larger supercell of 160 atoms", "program": "VASP 6.6.1, with our DFT code for the band gap and the permittivities, and pydefect 0.10.1 for the correction", "known_error": "Seventeen donors' levels were 0.19 eV from measured ones on average, but the six deeper than 0.1 eV were 0.4 off and the worst 1.7; those tests had no larger supercell and no relaxation in the hybrid. This method failed a later check on impurities of many sorts, though it would have passed without the cases in Ge. It missed 6 of 24 measured levels, and we allowed at most a fifth. With each missed one put at a band edge, it was off by 19% of the gap on average, and a guess of mid-gap by 28%. That leaves out 82 more, which it hadn't settled or hadn't been run for. Of the 17 in hosts other than Ge it missed 3, and was off by 14%, against that guess's 25%."}, "notes": ["Charges from +1 to −1 were calculated, in a supercell of 78 atoms whose images lie 9.9 Å apart. There, at one mean-value k-point, away from Γ, VASP relaxed ten defect structures with PBEsol, and then, with r²SCAN, the best at each charge that the defect held. A relaxation stops, often at its first step in the second functional, once it is predicted to gain under 4 meV more in the first or 8 meV in the second, and that gain is counted. One that runs out of steps may have up to 50 meV left. The size correction (after Kumagai and Oba) uses a static permittivity of 9.8.", "Only the nearest neighbours are listed, so longer bonds may be left out.", "In our tests on nine oxides of Zn, Cd or main-group metals, DD-RSH-CAM's gap was always wider than the measured one, by 0.7 eV on average. So this gap may be too wide, and levels may lie nearer one edge or both than is given.", "The remaining notes are on the crystal's structure and ground state.", "The gap in r²SCAN is typically 20 to 30% too narrow, by our tests."], "caution": "Some of these results are doubtful; see the notes after them.", "structure": {"cell": {"a": 4.204}, "sites": [["Mg", "4a", 0, 0, 0], ["O", "4b", 0.5, 0.5, 0.5]], "relaxed_in": "r²SCAN", "starting_structure": "a measured one from the Crystallography Open Database"}, "values": {"host_band_gap_eV": 8.57, "stable_charges": [1, -1], "further_charges_may_be_stable": true, "transition_levels": [{"charges": "+1/-1", "above_valence_band_eV": 7.25, "below_conduction_band_eV": 1.32}]}, "ground_state": {"method": "r²SCAN", "program": "our DFT code", "energy_above_hull_meV_per_atom": 0, "magnetic_order": "none"}, "notes_on_the_results": {"notes": ["VASP then relaxed the perfect cell and four of the defect's structures in DD-RSH-CAM, on the same lattice. The perfect cell's atoms hardly moved. The valence-band top is the perfect cell's highest level, moved by r²SCAN's step from its k-point to the true top, and the gap of 8.6 eV is DD-RSH-CAM's by our DFT code. DD-RSH-CAM's share of exact exchange falls from 100% at short range to 33% at long range, which is the inverse of the crystal's electronic permittivity, and is half way between at 0.3 Å.", "With r²SCAN, VASP also relaxed the states that are stable or nearly so in a larger supercell, of 160 atoms whose images lie 12.6 Å apart, and corrected them likewise. That changed their energies by −0.02 eV at +1, +0.01 eV at 0 and −0.02 eV at −1. DD-RSH-CAM wasn't run in that cell, and its energies at those charges are given the same changes.", "As the Fermi level rises through the gap, the defect's charge goes from +1 to −1. (+1/−1) lies 7.25 eV above the valence-band top and 1.32 eV below the conduction-band bottom. It takes more than one electron at once (negative U), and there the charge 0 lies 0.29 eV higher.", "Counting from the valence-band top, the study from r²SCAN's energies, in HSE06's gap of 6.5 eV, has (+1/0) at 4.83 eV. That puts (+1/0) 1.71 eV below HSE06's conduction-band bottom. That study's energy at a charge of 0 isn't plain r²SCAN's, whose self-interaction tends to spread a carrier. The trapped electron's energy is taken from its orbital, as calculated in the same structure without that carrier. Not all of that study's levels are settled.", "At a charge of +1, it has 6 O at 2.02 Å, where Mg had 6 O at 2.10 Å. At a charge of −1, it has 6 O at 2.31 Å, where Mg had 6 O at 2.10 Å.", "The defect's own relaxation in DD-RSH-CAM gained 0.03 eV at +1, 0.01 eV at 0 and 0.02 eV at −1. With self-interaction taken out, the study in r²SCAN traps an electron 1.71 eV from the conduction-band bottom, at a charge of 0. Methods can differ by half an eV or more on such a carrier, even on one structure.", "The following capture's numbers are only for information, and aren't settled, since one of its two states isn't counted as stable. At a charge of −1 the defect can capture a hole from the valence-band top, which frees 6.96 eV. The atoms then move, by 1.4 amu^½ Å in mass-weighted distance, and give 1.51 eV to phonons, so the emission peaks at 5.46 eV. Of that relaxation, 0.52 eV is the correction for the cell's size, mostly for the ions' polarisation beyond it. The motion and its forces are only those within the cell. By the forces that set off that motion, the phonons' mean energy is 73 meV, and so the Huang–Rhys factor is 21. That makes the band 0.78 eV wide at half its height in the cold, and 0.83 eV at 300 K. The two states' parabolas cross 4.9 eV up, which is the classical barrier to capture without light. Any error in DD-RSH-CAM's gap passes into these energies. This capture is at the level (0/−1), 6.96 eV above the valence-band top and 1.60 eV below the conduction-band bottom. That isn't among the levels above, since the state at a charge of 0 misses being stable by 0.29 eV where it comes nearest. In that state, with one unpaired electron and 45% of the atoms' spin on one Ga, it has 6 O at 2.17 Å, where Mg had 6 O at 2.10 Å.", "No starting structure put a second electron into the first one's distortion, so a state with two may lie lower than any here, which would deepen its level or add one.", "The functionals r²SCAN, HSE06 and DD-RSH-CAM agree that this defect can turn positive (a donor level), but not on whether it can also turn negative (an acceptor level): in r²SCAN it is stable at a charge of +1 and 0; in HSE06 and DD-RSH-CAM at +1 and −1. A level counts here however deep it is, and needn't dope the crystal. Further charges may be stable in each. The one level that can be compared is (+1/−1): HSE06 and DD-RSH-CAM put it 87% and 85% of the way up their gaps, and differ by 2% of the gap. Levels that aren't settled in r²SCAN are left out of this comparison, and the functionals may differ more on those. These results aren't independent: each hybrid starts from r²SCAN's structures and spins and tries no other charge, and r²SCAN takes HSE06's band edges.", "Across a series of dopants on Mg's site in this crystal, r²SCAN and HSE06 mostly agree on the trend of the levels that both give as values. Among 6 dopants, 26 pairs of those levels have the same charges and lie at least 5% of the gap apart in some functional, and both put 25 of these pairs in the same order. That leaves out any level that one of them doesn't settle, on which they may agree less. On whether a dopant can turn positive, negative, both or neither anywhere in the gap, they agree for 7 of the 9 whose stable charges both give. DD-RSH-CAM has too few of those levels to be compared.", "The remaining notes are on the crystal's structure and ground state.", "Learned potentials relaxed some other structures of this formula and put them higher, and DFT didn't calculate them, so one may still be lower."]}, "run_times": {"this_property": ["Our DFT code, r²SCAN DFPT permittivity and Born charges with their ground state (2 atoms, 8×8×8 k-mesh, further k-points of its own for the field's response): 7 s on 4 vCPUs (Intel Xeon).", "Our DFT code, RPA@r²SCAN dielectric matrix at one q-point with its ground state (2 atoms, 3×3×3 k-mesh, 167 empty bands, 150 eV screening cutoff): 1 s on 4 vCPUs (Intel Xeon).", "Our DFT code, DD-RSH-CAM single point (2 atoms, 7×7×7 k-mesh): 2 s on 16 vCPUs (Intel Xeon).", "Our DFT code, r²SCAN single point (2 atoms, 8×8×8 k-mesh): 4 s on 4 vCPUs (Intel Xeon).", "Our DFT code, HSE06 single point (2 atoms, 7×7×7 k-mesh): 2 s on 16 vCPUs (Intel Xeon).", "Our DFT code, r²SCAN single point with band energies (2 atoms, 10×10×10 k-mesh, bands at 4 k-points): 6 s on 4 vCPUs (Intel Xeon).", "Our DFT code, r²SCAN DFPT Γ-point phonons, permittivity and Born charges with their ground state (2 atoms, 8×8×8 k-mesh, further k-points of its own for the field's response): 7 s on 4 vCPUs (Intel Xeon).", "pydefect, finite-size charge corrections, 19 runs: 2 to 4 s each on 4 vCPUs (AMD EPYC), summing to 59 s.", "Its runs, timed or not, include those on the perfect crystal, and the semilocal search for the defect's structures."]}}